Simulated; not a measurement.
{"formula": "Bi2MgPdO6", "space_group": "P2_1/c", "property": "refractive index and optical absorption", "method": {"name": "r²SCAN by independent particles, moved to HSE06's gap, without excitons, local fields, phonons or spin–orbit coupling", "program": "dft", "known_error": "In our tests on 54 crystals with direct gaps over 1.2 eV, it missed the refractive index measured below the gap by 3% on average, while Abbe numbers were about a quarter too high, and absorption near the edge was often only half the measured."}, "notes": ["If p, d or f levels of Bi form a band edge, spin–orbit coupling mixes them, which can brighten a weak or forbidden transition, though not one that parity forbids, and can shrink the spread between polarisations.", "The onsets share the error of HSE06's gap. We have no test on such crystals, and in our tests on nine compounds of Pd, Pt or Ir without moments, none an oxide, fluoride or chloride, HSE06 missed the measured gap by 0.3 eV on average, either way.", "The remaining notes are on the crystal's structure and ground state.", "In our tests on compounds of Rh, Ir, Pd, Pt or Au with oxygen or a halogen, the gap in r²SCAN was typically 30 to 50% narrower than HSE06's, which may itself be too wide."], "caution": "Some of these results are doubtful; see the notes after them.", "values": {"refractive_index_at_long_wavelengths": 2.65, "electronic_permittivity": 7.03, "refractive_index_at_589_nm": 2.95, "refractive_index_at_589_nm_by_polarisation": {"nearly perpendicular to the ab plane": 2.83, "along b": 2.85, "at 4° from a": 3.16}, "birefringence_at_long_wavelengths": 0.187, "birefringence_at_589_nm": 0.327, "abbe_number": null, "onset_of_direct_absorption_at_1_per_μm_eV": 2.36, "onset_above_band_gap_eV": 0.24, "onset_of_direct_absorption_at_10_per_μm_eV": 2.55, "direct_absorption_at_589_nm_per_μm": 0, "efficiency_of_an_ideal_solar_cell_0.5_μm_thick_by_direct_absorption_percent": 14.5}, "structure": {"cell": {"a": 5.467, "b": 5.778, "c": 9.489, "beta": 124.11}, "sites": [["Bi", "4e", 0.2367, 0.0657, 0.7298], ["Mg", "2a", 0, 0, 0], ["Pd", "2d", 0.5, 0, 0.5], ["O", "4e", 0.1633, 0.0389, 0.2562], ["O", "4e", 0.2103, 0.6817, 0.0243], ["O", "4e", 0.3505, 0.223, 0.0604]], "relaxed_in": "r²SCAN", "starting_structure": "a calculated one from the Alexandria database"}, "ground_state": {"method": "r²SCAN", "program": "dft", "energy_above_hull_meV_per_atom": 23, "magnetic_order": "none"}, "notes_on_the_results": {"notes": ["Every transition is moved up by 0.88 eV, which makes the least direct gap 2.21 eV, as in HSE06. The band gap in HSE06 is 2.13 eV, and without phonons nothing is absorbed between the two.", "The transition across r²SCAN's least direct gap, at Γ, is forbidden or nearly so: its Kane energy 2|p|²/m is under 0.01 eV. The first transition at that point whose mean Kane energy is 1 eV or more lies 1.61 eV higher.", "Some polarisation reaches 1 per μm at 2.27 eV, and at 2.43 eV all of them do, a spread of 0.16 eV. The first polarisation lies at 16° from a and the last at 17° from c, 89° apart.", "Up to 9 eV, the mean ε₂, smoothed, has peaks of 8.5 at 5.5 eV and 8.6 at 6.7 eV.", "The mean index rises by 0.5585 from 656 to 486 nm, for an Abbe number of 3.5, which doesn't count, since the crystal absorbs at or near those wavelengths.", "Sunlight (AM1.5G) offers 12.0 mA/cm² above the band gap of 2.13 eV, of which a film 500 nm thick on a mirror, with no reflection at its front, absorbs 8.7 by direct transitions. With only the radiative loss of a perfect absorber with that gap, a film's efficiency would be 14.5%.", "Spin–orbit coupling, which is left out, narrows the least direct gap by 0.07 eV, and may move the onsets by as much."]}, "run_times": {"this_property": ["HSE06 single point with band energies (20 atoms, 75 k-points, bands at 8 k-points): 57 s on 16 vCPUs (AMD EPYC).", "r²SCAN single point with independent-particle optics, 2 runs (20 atoms, 72 k-points): 25 s (1 k-point for the optics, 36 empty bands) and 7.0 min (66 empty bands) on 4 vCPUs (AMD EPYC).", "Together these used 45 vCPU-minutes."]}}